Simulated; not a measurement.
{"formula": "Ti2Ni3Rh3", "space_group": "Pmmm", "property": "orbital make-up of the electronic states", "method": {"name": "r²SCAN, with Löwdin's projections of the states", "program": "our DFT code", "known_error": "In our tests on 61 crystals, our DFT code and VASP agreed within 0.05 eV on a centre and 1 point on a share nine times in ten, but another choice of orbitals often changes a share by 10 to 60% of itself, and typically moves a centre by 0.1 eV, or by 0.3 for an early metal's d and 0.7 for a metal's p."}, "notes": ["Our DFT code projects the states on free atoms' orbitals, made orthogonal by Löwdin's method, and our own script averages over energy, so counts and shares are approximate.", "A shell's centre is the mean energy of the middle 80% of its filled states, over all its element's atoms, and its marks are the means around their 10% and 90% points. Its count includes its share of the bonds, so a formally empty shell has one too.", "Energies are from the Fermi level, and states are counted down to −12 eV, or −17 for Ti 3d. A shell may have gaps between its marks, so its centre is a mean and needn't be a level. Weight in a distant band can pull a mark far out, and the centre too.", "Densities of states are of both spins, and are converged to about 5%, except beside narrow peaks and in dips. Those at the Fermi level are averaged over about 0.1 eV, so beside a steep edge they take in its tail.", "The rest of the states lies in shells that aren't named, such as most elements' outer s, or in no orbital, as between the atoms. Most metals' empty p shells aren't projected on, so their neighbours' counts and shares take in part of that weight.", "The remaining notes are on the crystal's structure and ground state.", "r²SCAN can give a metal moments that are too large, or that the real one lacks, and can choose the wrong order."], "structure": {"cell": {"a": 3.736, "b": 3.808, "c": 7.198}, "sites": [["Ti", "2q", 0, 0, 0.2489], ["Ni", "1e", 0, 0.5, 0], ["Ni", "2t", 0.5, 0.5, 0.2444], ["Rh", "1b", 0.5, 0, 0], ["Rh", "1d", 0.5, 0, 0.5], ["Rh", "1g", 0, 0.5, 0.5]], "relaxed_in": "r²SCAN", "starting_structure": "a calculated one from the Alexandria database"}, "values": {"filled_shells": {"Ti 3d": {"electrons_per_atom": 2.8, "centre_eV": -2.56, "lower_mark_eV": -4.8, "upper_mark_eV": -0.5}, "Ni 3d": {"electrons_per_atom": 8.8, "centre_eV": -1.99, "lower_mark_eV": -3.8, "upper_mark_eV": -0.7}, "Rh 4d": {"electrons_per_atom": 8.3, "centre_eV": -2.97, "lower_mark_eV": -4.8, "upper_mark_eV": -0.8}}, "states_at_the_fermi_level_per_eV_per_atom": 0.46, "mean_states_per_eV_per_atom_in_ranges_from_the_fermi_level": {"−1.5 to 0 eV": 1.47, "−0.3 to 0 eV": 0.77, "0 to 0.3 eV": 0.39, "0 to 1.5 eV": 0.6}, "shares_at_the_fermi_level_percent": {"Rh 4d": 35, "Ni 3d": 34, "Ti 3d": 16, "the rest": 16}, "states_at_the_fermi_level_per_eV_per_atom_of_its_element": {"Ti 3d": 0.29, "Ni 3d": 0.42, "Rh 4d": 0.42}}, "ground_state": {"method": "r²SCAN", "program": "our DFT code", "energy_above_hull_meV_per_atom": 5, "magnetic_order": "ferromagnetic"}, "notes_on_the_results": {"notes": ["Within 1.5 eV of the Fermi level the density of states, per eV and atom and averaged over about 0.1 eV, is highest (2.29) at −1.45 eV. Within 1.5 eV of the Fermi level it is lowest (0.19) at +0.90 eV."]}, "run_times": {"this_property": ["Our DFT code, r²SCAN single point with density of states (8 atoms, 450 k-points, 2,754-point k-mesh for the density of states, spin-polarised): 37 s on 16 vCPUs (AMD EPYC)."]}}